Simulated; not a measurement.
{"step": "O–H → H on another O, sought towards the channel's middle, in a cell of charge +1", "site": "one of the stack's own O atoms", "place": "1.0 Å into the amorphous HfO₂ from interface 1, amorphous In₂O₃ under amorphous HfO₂", "stack": "amorphous HfO₂ on amorphous In₂O₃", "series": ["a proton's hop in amorphous HfO₂, towards the channel's middle, in a stack of amorphous HfO₂ on amorphous In₂O₃, by its depth at interface 1, amorphous In₂O₃ under amorphous HfO₂"], "model": "The clean cell has 250 atoms and is 11.0 × 11.0 Å in the plane. It repeats 14 Å of amorphous In₂O₃ and 12 Å of amorphous HfO₂, with no vacuum. The periodic stack has 14 Å of amorphous In₂O₃ and 12 Å of amorphous HfO₂, with two abrupt interfaces and no hydrogen. Both glasses were melted and quenched together, with walls to keep their cations from mixing, on the learned potential NEP89, and then annealed on the learned potential PET-MAD, while a restraint kept the layers from polarising along the normal. This one was chosen from 8 that r²SCAN relaxed, by their energies, gaps, built-in fields and odd coordinations. r²SCAN aged it by keeping whichever of 420 local disturbances lowered it without ordering the glass further, and relaxed its atoms and its period at a fixed area. It is one model of many possible local structures.", "method": "Plane-wave PAW DFT in our DFT code, with waves that fade out about a cutoff of 510 eV and end at 561, the one k-point (¼, ¼, ¼) and 0.01 eV of Gaussian smearing. A model of springs sketched routes for this step, with its possible partners and the sides from which they meet. A learned potential followed those, and proposed 2 routes. The meta-GGA r²SCAN took a single point at each one's top, and relaxed the ends of the lowest 1, with all atoms free in a fixed lattice. It ran a climbing-image nudged elastic band of five inner images on 1 of them. The screened hybrid HSE06 then relaxed that route's ends and band again. The values in the double range-separated hybrid HISS are single points on HSE06's structures. A charge's periodic images are removed by this study's own solution of Komsa and Pasquarello's model for layered dielectrics. A band edge is the bulk's in the same functional, lined up by the potential in its layer. Every functional's start, top and end were solved with a search for lower electronic states. This is one step at one site of one model, and another mechanism can be lower. The energies have no vibrations, tunnelling or temperature.", "known_errors": "Against 10 measured activation energies of H₂'s reaction with dangling bonds and of the H's loss, with zero-point terms, HSE06 was 0.35 eV off on average (16% of their size). That missed our marks, but beat predicting no change between like cases. The others' mean misses were: HISS 0.36 eV (17%), r²SCAN 0.39 eV (18%). At the Si and Ge of a channel, its barriers counted from H₂ in the gas were on average 0.33 eV too low (21%), and its energies to free an H atom 0.48 eV too high (18%). Some of the measured barriers count from H₂ dissolved in the oxide, which could move that first error by 0.1 eV (6%) either way. Those are all in Si, SiGe, SiC or SiO₂, and no other material's, passivant's or step's energy was checked. In 162 cases drawn at random, a wider search from another seed found a top over 0.1 eV lower in r²SCAN for 11, by up to 1.05 eV (65% of its barrier). In 124 cases, VASP's r²SCAN barrier on the same structures differed by 0.01 eV on average (0.9%).", "notes": ["In HSE06 and r²SCAN the start lies under 0.03 eV below the top, and so is hardly a minimum."], "conventions": "The reaction energy is the end's less the start's. Each is this route's own local minimum, with the reactants or the products side by side, and their lowest form can lie well under it. Atoms keep their numbers in the clean stack, but for added ones and the site's own H, which follow those, and z runs across the layers. Each near atom is given in one periodic image, so a bond may cross the cell's edge. An IAO charge is an atom's charge in our DFT code's intrinsic atomic orbitals. This thin cell's gap is wider than the bulk's, so it can hold a carrier on atoms that it would leave in a thick layer.", "bonds_in_HSE06": {"broken": ["O68–H251"], "formed": ["In24–O68", "O202–H251"]}, "barrier_eV": {"HSE06": 0.01, "HISS": 0.03, "r²SCAN": 0.01}, "reverse_barrier_eV": {"HSE06": 0.59, "HISS": 0.69, "r²SCAN": 0.56}, "reaction_energy_eV": {"HSE06": -0.58, "HISS": -0.66, "r²SCAN": -0.55}, "agreement_of_the_functionals": {"spread_of_the_barrier": "0.02 eV, where HSE06's barrier is 0.01 eV", "all_give_the_reaction_energy_one_sign": true}, "paths": {"HSE06": {"distance_along_it_angstrom": [0.0, 0.19, 0.56, 0.92, 1.3, 1.72, 2.09], "uncorrected_energy_eV": [0.0, 0.02, -0.19, -0.32, -0.45, -0.54, -0.56], "lengths_angstrom": {"In24–O68": [2.74, 2.71, 2.7, 2.53, 2.35, 2.24, 2.21], "O68–H251": [1.04, 1.16, 1.57, 1.81, 2.07, 2.35, 2.46], "O202–H251": [1.44, 1.25, 1.0, 0.97, 0.97, 0.97, 0.97]}}, "r²SCAN": {"distance_along_it_angstrom": [0.0, 0.15, 0.51, 0.93, 1.31, 1.64, 2.01], "uncorrected_energy_eV": [0.0, 0.01, -0.17, -0.33, -0.46, -0.52, -0.54], "lengths_angstrom": {"In24–O68": [2.72, 2.69, 2.68, 2.49, 2.33, 2.26, 2.22], "O68–H251": [1.06, 1.16, 1.55, 1.84, 2.12, 2.32, 2.47], "O202–H251": [1.41, 1.27, 1.01, 0.98, 0.97, 0.97, 0.97]}}}, "hydrogen's_vibrations_in_r²SCAN": {"moving_atoms_with_all_others_held": ["H251"], "harmonic_modes_per_cm": {"start": [1170, 1354, 1856], "top": [221, 1275, 1468], "end": [729, 827, 3507]}, "note": "The top's unstable mode needs atoms that are held here, so it isn't among these, and the top's zero-point term keeps a mode too many.", "zero_point_energy_to_add_eV": {"barrier": {"H": -0.088, "D": -0.062}, "reverse_barrier": {"H": -0.13, "D": -0.092}, "reaction_energy": {"H": 0.042, "D": 0.03}}}, "rates": {"about": "Estimates as (kT/h) exp(−barrier/kT), with any zero-point term above, and with no entropy or tunnelling. They are for atoms that already lie as at that end, so the supply of a reactant isn't in them. A barrier under 0.15 eV has none, nor has a path with no top between its ends, or an end that is held or that lies over a dip. The isotope ratio is from the harmonic partition functions of the modes above. An error of 0.1 eV is a factor of 18 at 125 °C, and of 6 at 400 °C.", "reverse at 125 °C": {"log10_per_second": {"HSE06": 7.1, "HISS": 5.8, "r²SCAN": 7.5}, "spread_in_decades": 1.7, "rate_over_that_with_D_for_every_moving_H": 2.7}, "reverse at 400 °C": {"log10_per_second": {"HSE06": 9.7, "HISS": 9.0, "r²SCAN": 9.9}, "spread_in_decades": 0.9, "rate_over_that_with_D_for_every_moving_H": 1.7}}, "electrons_in_HSE06": {"gap of amorphous In₂O₃, eV": 2.04, "start": {"iao_charges": {"H251": 0.36, "O68": -0.79, "O202": -0.82}}, "top": {"iao_charges": {"H251": 0.36, "O68": -0.81, "O202": -0.8}}, "end": {"iao_charges": {"H251": 0.39, "O68": -0.83, "O202": -0.73}}}, "ends_in_HSE06": {"start": [{"atom": "H251", "bonds_angstrom": {"O68": 1.043}}, {"atom": "O68", "bonds_angstrom": {"H251": 1.043, "Hf145": 2.25, "Hf153": 2.254, "Hf166": 2.366}, "bond_angles_degrees": [92.0, 93.9, 103.6, 103.9, 113.1, 140.1]}, {"atom": "O202", "bonds_angstrom": {"In5": 2.093, "In24": 2.149, "In18": 2.179}, "bond_angles_degrees": [97.8, 115.1, 123.1]}], "end": [{"atom": "H251", "bonds_angstrom": {"O202": 0.97}}, {"atom": "O68", "bonds_angstrom": {"In24": 2.214, "Hf166": 2.231, "Hf153": 2.232, "Hf145": 2.28}, "bond_angles_degrees": [93.6, 98.3, 99.7, 104.6, 124.8, 128.2]}, {"atom": "O202", "bonds_angstrom": {"H251": 0.97, "In5": 2.12, "In18": 2.24, "In24": 2.279}, "bond_angles_degrees": [91.8, 99.4, 113.9, 114.2, 115.3, 123.2]}]}, "near_atoms_in_HSE06_angstrom": {"start": {"H251": [0.0, -0.04, 0.13], "O68": [0.08, -0.36, 1.11], "O202": [0.14, 0.11, -1.29], "In24": [0.66, -1.96, -1.03], "Hf153": [1.28, 1.43, 1.77], "O116": [0.51, 2.53, 0.22], "O60": [2.54, 0.67, 0.14], "In18": [1.63, 1.69, -1.5], "Hf145": [-1.85, -0.17, 2.26], "O231": [-0.77, 1.81, 2.37], "In5": [-1.14, -0.12, -2.93], "O191": [-3.09, 0.26, 0.67], "O174": [2.08, -2.47, 0.58], "Hf166": [1.37, -1.83, 2.45], "O177": [2.39, -0.06, 2.66], "O84": [2.52, -1.62, -2.04], "O61": [0.05, -1.86, -3.15], "O89": [-2.12, 2.82, -0.81], "O204": [-0.42, -1.11, 3.43], "Hf142": [-1.25, 3.46, 0.87], "O197": [-0.44, -3.41, 1.76], "O239": [-0.23, 1.4, -4.11], "O115": [2.68, 1.03, -3.3]}, "top, those over 0.1 Å from the start": {"H251": [0.0, 0.0, 0.0]}, "end, those over 0.1 Å from the start": {"H251": [-0.41, 0.95, -0.7], "O68": [0.2, -0.57, 1.13], "O202": [0.01, 0.42, -1.4], "In24": [0.55, -1.69, -0.74], "Hf153": [1.27, 1.3, 1.71], "In18": [1.76, 1.82, -1.51], "Hf145": [-1.77, -0.24, 2.24], "O231": [-0.76, 1.71, 2.33], "In5": [-1.22, -0.04, -3.06], "O174": [2.12, -2.57, 0.68], "O84": [2.37, -1.56, -1.91], "O61": [0.0, -1.72, -2.99], "O197": [-0.47, -3.49, 1.83], "O239": [-0.25, 1.47, -4.19]}}, "run_times": ["r²SCAN relaxation in our DFT code (250 atoms): 114 s on 16 vCPUs (AMD EPYC).", "r²SCAN single point with a search for lower states in our DFT code, 4 runs (250 to 251 atoms): 163 to 280 s each on 32 vCPUs (AMD EPYC).", "sketches of the reaction's routes from a model of springs: 4 s on 2 vCPUs (AMD EPYC).", "searches for saddles and their ends with a learned potential, and not DFT (251 atoms): 13 s on one shared H100.", "r²SCAN single point in our DFT code, 2 runs (251 atoms): 97 to 117 s each on 16 vCPUs (AMD EPYC).", "r²SCAN relaxation of a reaction's end in our DFT code, 2 runs (251 atoms): 224 to 285 s each on 16 vCPUs (AMD EPYC).", "r²SCAN elastic band in our DFT code (251 atoms): 584 s on 32 vCPUs (AMD EPYC).", "HSE06 relaxation in our DFT code (250 atoms): 29 s on one H200.", "HSE06 single point with a search for lower states in our DFT code, 4 runs (250 to 251 atoms): 55 to 67 s each on one H200.", "HSE06 relaxation of a reaction's end in our DFT code, 2 runs (251 atoms): 18 to 20 s each on one H200.", "HSE06 elastic band in our DFT code (251 atoms): 103 s on one H200.", "HISS single point with a search for lower states in our DFT code, 3 runs (250 to 251 atoms): 75 to 83 s each on one H200.", "HISS single point with a search for lower states in our DFT code (251 atoms): 82 s on one H100.", "r²SCAN displacements of hydrogen in our DFT code, 3 runs (251 atoms): 292 to 444 s each on 16 vCPUs (AMD EPYC)."]}